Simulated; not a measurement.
{"formula": "SrCa3Mn2O8", "space_group": "P4mm", "property": "relaxed structure and formation energy", "method": {"name": "r²SCAN+U (U = 1.7 eV on Mn)", "program": "dft", "known_error": "On oxides and halides with a U in our tests, it missed measured formation enthalpies by 0.03 eV per atom and volumes by 1% on average. Its competing phases and elements may have used any of our builds. Put on one zero, their energies agreed within 0.13 meV per atom in nine of ten, but about one magnetic run in fifty ended in another state."}, "notes": ["A learned potential took the relaxation's first steps, and DFT finished it. No distortion of lower symmetry was looked for, except any that an order of spins or orbitals brings, so the crystal may be unstable against one.", "The hull is built from a list of measured and predicted phases of these elements, in the same method. Most of those were relaxed by a learned potential and then loosely by DFT, which in a few left the potential's cell as it was.", "The energies of the metals with a U, and of O₂, F₂ and Cl₂, each have a shift that is fitted to measured formation enthalpies.", "A label such as Ca1 counts that element's sites, in the structure's order.", "The formation energy is relative to fcc Sr (ferromagnetic in r²SCAN, unlike the real metal; the moments lower that metal by about 8 meV per Sr atom), fcc Ca, Mn's fitted energy and O₂'s fitted energy.", "Our list of phases has no other structure of this formula, so none was compared.", "The relaxed crystal is itself among the listed phases, one from the Materials Project.", "Its gap is called direct or indirect in the zone of the magnetic cell, which is twice as large as the crystal's primitive cell and folds its bands.", "In our tests on oxides, the gap in r²SCAN with a U missed measured ones by 0.5 eV on average, and was about as often too wide as too narrow.", "r²SCAN+U can choose the wrong magnetic order, or give one to a crystal that really has none."], "structure": {"cell": {"a": 3.717, "c": 11.996}, "sites": [["Sr", "1a", 0, 0, 0], ["Ca", "1a", 0, 0, 0.2929], ["Ca", "1b", 0.5, 0.5, 0.4995], ["Ca", "1b", 0.5, 0.5, 0.786], ["Mn", "1a", 0, 0, 0.6413], ["Mn", "1b", 0.5, 0.5, 0.1516], ["O", "1a", 0, 0, 0.4817], ["O", "1a", 0, 0, 0.8003], ["O", "1b", 0.5, 0.5, 0.3108], ["O", "1b", 0.5, 0.5, 0.9857], ["O", "2c", 0.5, 0, 0.1535], ["O", "2c", 0.5, 0, 0.6422]], "relaxed_in": "r²SCAN+U (U = 1.7 eV on Mn)", "before_relaxation": {"source": "a calculated one from the Materials Project", "space_group": "P4mm", "cell": {"a": 3.776, "c": 12.097}, "sites": [["Sr", "1a", 0, 0, 0], ["Ca", "1a", 0, 0, 0.293], ["Ca", "1b", 0.5, 0.5, 0.4996], ["Ca", "1b", 0.5, 0.5, 0.7865], ["Mn", "1a", 0, 0, 0.642], ["Mn", "1b", 0.5, 0.5, 0.151], ["O", "1a", 0, 0, 0.4813], ["O", "1a", 0, 0, 0.8018], ["O", "1b", 0.5, 0.5, 0.3115], ["O", "1b", 0.5, 0.5, 0.9845], ["O", "2c", 0.5, 0, 0.1533], ["O", "2c", 0.5, 0, 0.6431]]}}, "values": {"formation_energy_eV_per_atom": -2.76, "energy_above_hull_meV_per_atom": 14, "band_gap_eV": 1.34, "gap_is_direct": true, "least_direct_gap_eV": 1.34, "density_g_per_cm3": 4.47, "volume_Å3_per_atom": 11.84, "magnetic_order": "antiferromagnetic", "kind_of_order_is_decided_in_this_method": true, "net_moment_μB_per_formula_unit": 0.0, "dimensions_of_bonding": 3, "is_polar": true, "nearest_neighbours_Å": {"Mn–O": 1.86, "Ca–O": 2.26, "Sr–O": 2.4}, "neighbours": {"Sr": "9 O (1 at 2.40, 4 at 2.62 and 4 at 2.63 Å)", "Ca1 and Ca2": "9 O at 2.26 to 2.64 Å", "Ca3": "9 O (1 at 2.40, 4 at 2.54 and 4 at 2.63 Å)", "Mn1 and Mn2": "6 O at 1.86 to 1.99 Å [MnO₆ octahedron]", "O1 and O3": "1 Mn at 1.91 to 1.92 Å and 5 Ca (1 at 2.26 and 4 at 2.64 Å)", "O2": "1 Mn at 1.91 Å, 1 Sr at 2.40 Å and 4 Ca at 2.63 Å", "O4": "1 Mn at 1.99 Å, 1 Ca at 2.40 Å and 4 Sr at 2.63 Å", "O5": "2 Mn at 1.86 Å (179° apart), 2 Ca at 2.50 Å and 2 Sr at 2.62 Å", "O6": "2 Mn at 1.86 Å (179° apart) and 4 Ca (2 at 2.53 and 2 at 2.54 Å)"}, "shortest_distances_of_other_pairs_Å": {"Ca–Mn": 3.13, "Sr–Mn": 3.2, "Ca–Ca": 3.44, "Sr–Ca": 3.51, "Sr–Sr": 3.72, "Mn–Mn": 3.72}, "lowest_mixture_of_other_formulas": [{"formula": "Ca2MnO4", "space_group": "I4_1/acd", "share_of_atoms": 0.714, "formation_energy_eV_per_atom": -2.784, "structure_is_from": "the Materials Project"}, {"formula": "Sr7Mn4O15", "space_group": "P2_1/c", "share_of_atoms": 0.265, "formation_energy_eV_per_atom": -2.709, "structure_is_from": "the Materials Project"}, {"formula": "CaO", "space_group": "Fm-3m", "share_of_atoms": 0.02, "formation_energy_eV_per_atom": -3.293, "structure_is_from": "the Materials Project"}], "energy_above_that_mixture_meV_per_atom": 14}, "notes_on_the_results": {"notes": ["Through its 9 O, Sr shares faces with 4 Sr, 1 Ca and 4 Mn, edges with 4 Ca, and corners with 4 Sr, 4 Ca and 1 Mn. Through its 9 O, Ca1 shares faces with 1 Sr, 4 Ca and 4 Mn, edges with 4 Ca, and corners with 4 Sr, 4 Ca and 1 Mn. Through its 9 O, Ca2 shares faces with 5 Ca and 4 Mn, edges with 4 Ca, and corners with 8 Ca and 1 Mn. Through its 9 O, Ca3 shares faces with 5 Ca and 4 Mn, edges with 4 Sr, and corners with 8 Ca and 1 Mn. Through its 6 O, Mn1 shares faces with 8 Ca, and corners with 1 Sr, 1 Ca and 4 Mn (Mn–O–Mn 179°). Through its 6 O, Mn2 shares faces with 4 Sr and 4 Ca, and corners with 2 Ca and 4 Mn (Mn–O–Mn 179°).", "Occupations of the d shells' natural orbitals, out of 1 for each spin, with U = 1.7 eV on Mn: Mn1, majority 0.99 × 3, 0.49, 0.42 and minority 0.34, 0.30, 0.16 × 3; Mn2, majority 0.99 × 3, 0.50, 0.43 and minority 0.33, 0.30, 0.17, 0.16 × 2."]}, "run_times": {"relaxation_and_ground_state": ["r²SCAN+U single point, 16 runs: from 11 s (14 atoms, 100 k-points, light settings) to 40 s (28 atoms, 50 k-points, spin-polarised, light settings) on 4 vCPUs (AMD EPYC), summing to 7.0 min.", "r²SCAN+U single point, 9 runs (spin-polarised): from 18 s (28 atoms, 75 k-points, light settings) to 60 s (28 atoms, 144 k-points) on 16 vCPUs (AMD EPYC), summing to 4.8 min.", "r²SCAN+U search for the lowest filling of the orbitals (14 atoms, 16 k-points, spin-polarised, light settings): 21 s on 4 vCPUs (AMD EPYC).", "r²SCAN+U relaxation, 2 runs (spin-polarised, 6 steps): 21 s (14 atoms, 128 k-points) and 26 s (28 atoms, 32 k-points) on 16 vCPUs (AMD EPYC).", "r²SCAN+U single point with band energies, 2 runs (28 atoms, 144 k-points, spin-polarised): 44 s (bands at 4 k-points) and 77 s (bands at 70 k-points) on 16 vCPUs (AMD EPYC).", "Together these used 2.5 vCPU-hours."]}}